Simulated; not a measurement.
{"formula": "MgNiGeO4", "space_group": "Imma", "property": "band gap", "method": {"name": "HSE06, without phonons or spin–orbit coupling", "program": "dft", "known_error": "In our tests on 44 magnetic insulators of 3d metals, HSE06 missed the measured gap, mostly an edge of absorption, by 0.7 eV on average, and was usually too wide."}, "notes": ["Whether the gap is direct is judged in the zone of the magnetic cell, which is twice as large as the crystal's primitive cell and folds its bands.", "Excitations within a partly filled d shell can absorb light far below this gap.", "The remaining notes are on the crystal's structure and ground state.", "r²SCAN+U can choose the wrong magnetic order, or give one to a crystal that really has none."], "structure": {"cell": {"a": 5.808, "b": 5.851, "c": 8.236}, "sites": [["Mg", "4a", 0, 0, 0], ["Ni", "4c", 0.25, 0.25, 0.25], ["Ge", "4e", 0, 0.25, 0.6227], ["O", "8h", 0, 0.0024, 0.749], ["O", "8i", 0.2488, 0.25, 0]], "relaxed_in": "r²SCAN+U (U = 2.4 eV on Ni)", "starting_structure": "a calculated one from the Alexandria database"}, "values": {"band_gap_eV": 4.17, "gap_type": "direct", "least_direct_gap_eV": 4.17, "sizes_of_the_largest_moments_within_atomic_spheres_μB": {"Ni": 1.71}}, "ground_state": {"method": "r²SCAN+U", "program": "dft", "energy_above_hull_meV_per_atom": 0, "band_gap_eV": 3.09, "magnetic_order": "antiferromagnetic"}, "run_times": {"this_property": ["HSE06 single point with band energies (28 atoms, 24 k-points, bands at 4 k-points, spin-polarised): 63 s on 16 vCPUs (AMD EPYC)."]}}